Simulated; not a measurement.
{"formula": "La3AsTe2", "space_group": "Immm", "property": "Bader charges", "method": {"name": "r²SCAN+rVV10, with Bader's analysis of the density", "program": "our DFT code", "known_error": "In our tests on over 100 crystals, our DFT code's and VASP's mean charges of an element differed by 0.01 e in the median, and by about 0.3 e at most, in perchlorates, where our DFT code's match a calculation with all the electrons."}, "notes": ["A Bader charge is not an oxidation state: in a salt it's usually smaller, and in an alloy it also counts how the atoms share the space.", "Our own script averages the atoms' charges, and gives any maximum of the density on a bond between two like atoms of a non-metal or metalloid to those atoms.", "Electrons between the atoms, as in an electride, count as an atom's unless the density has a maximum there.", "The values leave out spin–orbit coupling."], "caution": "The crystal's structure or ground state is in some doubt; see the notes after the results.", "values": {"mean_charges_e": {"La": 1.55, "As": -1.84, "Te": -1.4}, "mean_basin_volumes_Å3": {"La": 24.2, "As": 36.8, "Te": 42.0}}, "structure": {"cell": {"a": 4.447, "b": 6.362, "c": 13.688}, "sites": [["La", "2a", 0, 0, 0], ["La", "4i", 0, 0, 0.3503], ["As", "2d", 0.5, 0, 0.5], ["Te", "4j", 0.5, 0, 0.1721]], "relaxed_in": "r²SCAN+rVV10", "starting_structure": "a calculated one from the Alexandria database"}, "ground_state": {"method": "r²SCAN+rVV10", "program": "our DFT code", "energy_above_hull_meV_per_atom": 14, "magnetic_order": "none"}, "notes_on_the_results": {"notes": ["The remaining notes are on the crystal's structure and ground state.", "The crystal lies 14 meV per atom above another structure of this formula, one from Alexandria in space group C2/m."]}, "run_times": {"this_property": ["Our DFT code, r²SCAN+rVV10 single point with Bader charges (6 atoms, 480 k-points): 41 s on 4 vCPUs (AMD EPYC)."]}}